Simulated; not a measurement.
{"formula": "CsSnSe3", "space_group": "P-1", "property": "point defect", "of": {"defect": "Se vacancy", "site": ["Se", "2i", 0.1851, 0.6228, 0.6148]}, "method": {"name": "DD-RSH-CAM supercell at one k-point, with the atoms held where r²SCAN+rVV10 left them after a search in PBEsol, and corrected for its size", "program": "VASP 6.6.1, with our DFT code for the band gap and the permittivities, and pydefect 0.10.1 for the correction", "known_error": "Seven anion vacancies' levels were 0.2 eV from measured ones on average."}, "notes": ["Charges from +2 to −2 were calculated, in a supercell of 50 atoms whose images lie 12.0 Å apart. There, at one mean-value k-point, away from Γ, VASP relaxed 18 defect structures with PBEsol, and then, with r²SCAN+rVV10, the best at each charge that the defect held. A relaxation stops, often at its first step in the second functional, once it is predicted to gain under 4 meV more in the first or 8 meV in the second, and that gain is counted. One that runs out of steps may have up to 50 meV left. The size correction (after Kumagai and Oba) uses a static permittivity of 6.0 to 12.9 by axis. Of three sites it is on the one that is lowest at a charge of 0, by 0.14 and 0.22 eV in PBEsol. Its other charges were started only there, and on another site its levels may differ.", "VASP then ran DD-RSH-CAM on four of the defect's structures and on the perfect cell, with the atoms held. Those are the states that were stable in r²SCAN or might become so, and the hybrid hasn't tested any other charge. The valence-band top is the perfect cell's highest level, moved by r²SCAN's step from its k-point to the true top, and the gap of 2.4 eV is DD-RSH-CAM's by our DFT code. These values leave out spin–orbit coupling, which hardly changes the ground state's gap. DD-RSH-CAM's share of exact exchange falls from 100% at short range to 17% at long range, which is the inverse of the crystal's electronic permittivity, and is half way between at 0.4 Å.", "Only the nearest neighbours are listed, so longer bonds may be left out.", "The remaining notes are on the crystal's structure and ground state.", "The gap in r²SCAN+rVV10 is typically 20 to 30% too narrow, by our tests."], "caution": "Some of these results are doubtful; see the notes after them.", "structure": {"cell": {"a": 7.13, "b": 7.112, "c": 8.08, "alpha": 93.55, "beta": 115.83, "gamma": 109.27}, "sites": [["Cs", "2i", 0.231, 0.1892, 0.3693], ["Sn", "2i", 0.2236, 0.5143, 0.9271], ["Se", "2i", 0.1851, 0.6228, 0.6148], ["Se", "2i", 0.228, 0.6986, 0.2115], ["Se", "2i", 0.3358, 0.2091, 0.9476]], "relaxed_in": "r²SCAN+rVV10", "starting_structure": "a calculated one from the Materials Project"}, "values": {"host_band_gap_eV": 2.44, "stable_charges": null, "transition_levels": [{"charges": "+2/0", "above_valence_band_eV": null, "below_conduction_band_eV": null}, {"charges": "0/-1", "above_valence_band_eV": null, "below_conduction_band_eV": null}, {"charges": "-1/-2", "above_valence_band_eV": null, "below_conduction_band_eV": null}]}, "ground_state": {"method": "r²SCAN+rVV10", "program": "our DFT code", "energy_above_hull_meV_per_atom": 0, "magnetic_order": "none"}, "notes_on_the_results": {"notes": ["From another starting structure this defect rearranged the whole cell, so a lower form exists, its energies are upper limits, and its levels may be wrong.", "As the Fermi level rises through the gap, the defect's charge seems to go from +2 to 0, then −1, then −2. (+2/0) isn't settled: at a charge of +1, its electron might trap itself in so polar a crystal, and no distortion that would trap it was calculated. Whatever that state's energy, the charges +2 and 0 cross 1.14 eV above the valence-band top and 1.30 eV below the conduction-band bottom. The charge of 0 may not be stable at all, since the state at a charge of +1 may lie lower. (0/−1) isn't settled, and came out 1.88 eV above the valence-band top and 0.56 eV below the conduction-band bottom. (−1/−2) isn't settled, and came out 1.91 eV above the valence-band top and 0.53 eV below the conduction-band bottom.", "Counting from the valence-band top, the study from r²SCAN+rVV10's energies, in HSE06's gap of 1.9 eV, has (+2/0) unsettled at 0.69 eV; (0/−1) at 1.58 eV; (−1/−2) at 1.67 eV. That puts (0/−1) 0.31 eV and (−1/−2) 0.22 eV below HSE06's conduction-band bottom.", "At a charge of 0, its nearest Se (at first 2.40 Å away) moves about 0.4 Å inwards, and its nearest Sn (at first 2.61 Å away) moves about 0.35 Å inwards, and one Se and one Sn have formed a bond of 2.81 Å. At a charge of −1, with one unpaired electron and 62% of the atoms' spin on one Sn and two Se, its nearest Se (at first 2.40 Å away) moves about 0.3 Å inwards, and its nearest Sn (at first 2.61 Å away) moves about 0.45 Å inwards, and one Se and one Sn have formed a bond of 3.10 Å. At a charge of −2, its nearest Se (at first 2.40 Å away) moves about 0.05 Å outwards, and its nearest Sn (at first 2.61 Å away) moves about 0.55 Å inwards. At a charge of +2, one Se atom nearby moves 1.7 Å, to lie between two empty sites, and then has 1 Se at 2.43 Å and 1 Sn at 2.57 Å.", "At a charge of +2, DD-RSH-CAM leaves a force of 0.9 eV/Å, net of any in the perfect cell, on an atom, so that state might gain up to some tenths of an eV by relaxing.", "The remark that a lower form exists rests on a run at a charge of +4, beyond the charges that were calculated here. So a further charge may be stable, but that doesn't show a lower form at any of these."]}, "run_times": {"this_property": ["Our DFT code, r²SCAN DFPT permittivity and Born charges with their ground state (10 atoms, 48 k-points, further k-points of its own for the field's response): 87 s on 16 vCPUs (AMD EPYC).", "Our DFT code, RPA@r²SCAN dielectric matrix at one q-point with its ground state (10 atoms, 2 k-points, 1,409 empty bands, 150 eV screening cutoff): 53 s on 16 vCPUs (Intel Xeon).", "Our DFT code, DD-RSH-CAM single point (10 atoms, 48 k-points): 1.9 min on 32 vCPUs (Intel Xeon).", "Our DFT code, DD-RSH-CAM's screened stand-in single point with band energies (10 atoms, 48 k-points, bands at 1 k-point): 2.0 min on 32 vCPUs (Intel Xeon).", "Our DFT code, r²SCAN single point, 2 runs (10 atoms): 12 s (36 k-points) and 38 s (144 k-points) on 4 vCPUs (Intel Xeon 6975P-C).", "Our DFT code, r²SCAN single point with band energies, 4 runs (10 atoms): from 12 s (36 k-points, bands at 15 k-points) to 54 s (36 k-points, bands at 146 k-points) on 4 vCPUs (Intel Xeon), summing to 2.1 min.", "Our DFT code, HSE06 single point with band energies (10 atoms, 48 k-points, bands at 1 k-point): 1.9 min on 32 vCPUs (AMD EPYC).", "Our DFT code, r²SCAN DFPT Γ-point phonons, permittivity and Born charges with their ground state (10 atoms, 48 k-points, further k-points of its own for the field's response): 4.0 min on 4 vCPUs (AMD EPYC 9R45).", "pydefect, finite-size charge corrections, 19 runs: 2 to 3 s each on 4 vCPUs, summing to 41 s.", "Its runs, timed or not, include those on the perfect crystal, and the semilocal search for the defect's structures."]}}